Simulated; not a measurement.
{"formula": "SrB4S7", "space_group": "Pmn2_1", "property": "Bader charges", "method": {"name": "r²SCAN, with Bader's analysis of the density", "program": "our DFT code", "known_error": "In our tests on over 100 crystals, our DFT code's and VASP's mean charges of an element differed by 0.01 e in the median, and by about 0.3 e at most, in perchlorates, where our DFT code's match a calculation with all the electrons."}, "notes": ["Sites are numbered by element in the order of the structure's list, and are given only where an element's atoms differ by 0.05 e or more.", "A Bader charge is not an oxidation state: in a salt it's usually smaller, and in an alloy it also counts how the atoms share the space.", "Our own script averages the atoms' charges, and gives any maximum of the density on a bond between two like atoms of a non-metal or metalloid to those atoms.", "The remaining notes are on the crystal's structure and ground state.", "The gap in r²SCAN is typically 20 to 30% too narrow, by our tests."], "values": {"mean_charges_e": {"Sr": 1.6, "B": 1.62, "S": -1.16}, "charges_of_unlike_sites_e": {"S1": -1.14, "S2": -1.2, "S3": -1.18, "S4": -1.1}, "mean_basin_volumes_Å3": {"Sr": 18.9, "B": 3.7, "S": 22.9}}, "structure": {"cell": {"a": 13.227, "b": 5.511, "c": 5.321}, "sites": [["Sr", "2a", 0, 0.1918, 0], ["B", "4b", 0.1232, 0.6716, 0.4073], ["B", "4b", 0.248, 0.1755, 0.4263], ["S", "2a", 0, 0.8172, 0.5263], ["S", "4b", 0.1252, 0.337, 0.5013], ["S", "4b", 0.1259, 0.7137, 0.0487], ["S", "4b", 0.2392, 0.8418, 0.549]], "relaxed_in": "r²SCAN", "starting_structure": "a calculated one from the Alexandria database"}, "ground_state": {"method": "r²SCAN", "program": "our DFT code", "energy_above_hull_meV_per_atom": 15, "magnetic_order": "none"}, "run_times": {"this_property": ["Our DFT code, r²SCAN single point with Bader charges (24 atoms, 100 k-points): 19 s on 16 vCPUs (AMD EPYC)."]}}